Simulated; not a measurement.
{"formula": "RbLiPbI4", "space_group": "P2_1/m", "property": "orbital make-up of the electronic states", "method": {"name": "r²SCAN+rVV10, with Löwdin's projections of the states", "program": "our DFT code", "known_error": "In our tests on 61 crystals, our DFT code and VASP agreed within 0.05 eV on a centre and 1 point on a share nine times in ten, but another choice of orbitals often changes a share by 10 to 60% of itself, and typically moves a centre by 0.1 eV, or by 0.3 for an early metal's d and 0.7 for a metal's p."}, "notes": ["Our DFT code projects the states on free atoms' orbitals, made orthogonal by Löwdin's method, and our own script averages over energy, so counts and shares are approximate.", "A shell's centre is the mean energy of the middle 80% of its filled states, over all its element's atoms, and its marks are the means around their 10% and 90% points. Its count includes its share of the bonds, so a formally empty shell has one too.", "Energies are from the valence-band top, and states are counted down to −17 eV. A shell may have gaps between its marks, so its centre is a mean and needn't be a level. Weight in a distant band can pull a mark far out, and the centre too.", "The shares of the highest filled and the lowest empty state are means over any states that are degenerate with them. Those within 0.3 eV can differ, since a flatter band nearby can outweigh that state.", "The rest of the states lies in shells that aren't named, such as most elements' outer s, or in no orbital, as between the atoms. Most metals' empty p shells aren't projected on, so their neighbours' counts and shares take in part of that weight.", "These states are calculated without spin–orbit coupling, which would split I 5p, Pb 6p and Rb 4p.", "The remaining notes are on the crystal's structure and ground state.", "Without spin–orbit coupling, the gap in r²SCAN+rVV10 of a halide of Tl or Pb is typically about 10% too narrow.", "With spin–orbit coupling a gap in r²SCAN+rVV10 is usually too narrow, so it needn't be nearer the real one than the gap without."], "values": {"filled_shells": {"Rb 4p": {"electrons_per_atom": 6.0, "centre_eV": -10.09, "lower_mark_eV": -10.2, "upper_mark_eV": -10.0}, "Pb 6s": {"electrons_per_atom": 2.0, "centre_eV": -6.96, "lower_mark_eV": -8.2, "upper_mark_eV": -2.4}, "Pb 6p": {"electrons_per_atom": 1.5, "centre_eV": null, "lower_mark_eV": null, "upper_mark_eV": -1.2}, "I 5p": {"electrons_per_atom": 5.5, "centre_eV": -1.21, "lower_mark_eV": -2.4, "upper_mark_eV": -0.4}}, "shares_within_0.3_eV_of_the_valence_band_top_percent": {"I 5p": 94, "Pb 6s": 5, "Pb 6p": 1, "the rest": 1}, "shares_within_0.3_eV_of_the_conduction_band_bottom_percent": {"Pb 6p": 73, "I 5p": 17, "the rest": 10}, "shares_of_the_highest_filled_state_percent": {"I 5p": 99, "Pb 6p": 1}, "shares_of_the_lowest_empty_state_percent": {"Pb 6p": 73, "I 5p": 13, "the rest": 13}}, "structure": {"cell": {"a": 7.458, "b": 7.98, "c": 9.762, "beta": 109.1}, "sites": [["Rb", "2e", 0.2265, 0.25, 0.0538], ["Li", "2e", 0.7747, 0.25, 0.6813], ["Pb", "2e", 0.2293, 0.25, 0.5566], ["I", "2e", 0.5486, 0.25, 0.4071], ["I", "2e", 0.5737, 0.25, 0.8639], ["I", "4f", 0.0233, 0.5082, 0.7236]], "relaxed_in": "r²SCAN+rVV10", "starting_structure": "a calculated one from the Alexandria database"}, "ground_state": {"method": "r²SCAN+rVV10", "program": "our DFT code", "energy_above_hull_meV_per_atom": 45, "magnetic_order": "none"}, "notes_on_the_results": {"notes": ["Part of Pb 6p lies far down, among the s bands, which pull its lower mark down to −10.2 eV, and can pull its centre too, which comes out at −2.84 eV, so neither is given as a value.", "The highest energy at which Rb 4p holds most of the states is −10.00 eV, and the next band begins 2.50 eV above that."]}, "run_times": {"this_property": ["Our DFT code, r²SCAN+rVV10 single point with density of states (14 atoms, 48 k-points, 336-point k-mesh for the density of states): 72 s on 16 vCPUs (Intel Xeon)."]}}